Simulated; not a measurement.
{"formula": "C13H11FO4", "space_group": "P-1", "property": "band gap under pressure", "method": {"name": "r²SCAN+rVV10, from cells of slightly less and more volume with the shape and atoms relaxed, at 0 K", "program": "dft", "known_error": "In our tests of r²SCAN on nine mostly stiff crystals without moments, the gap's dE/d ln V was on average 1.0 eV from the measured one and its dE/dP 7 meV per GPa, though a soft crystal's error per GPa can be many times that."}, "notes": ["Its molecules, chains or layers are only weakly bound to one another, so the modulus, and any slope per GPa, is rough.", "The remaining notes are on the crystal's structure and ground state.", "In a crystal of molecules, the gap in r²SCAN+rVV10 was typically 35 to 45% narrower than by G₀W₀ in our tests."], "caution": "Some of these results are doubtful; see the notes after them.", "values": {"gap_slope_with_pressure_meV_per_GPa": -78.2, "gap_slope_with_log_volume_eV": 0.95, "least_direct_gap_slope_with_log_volume_eV": 1.12, "hydrostatic_bulk_modulus_GPa": 12.2}, "structure": {"cell": {"a": 5.743, "b": 7.492, "c": 13.391, "alpha": 104.03, "beta": 96.28, "gamma": 100.72}, "sites": [["C", "2i", 0.0121, 0.2463, 0.1297], ["C", "2i", 0.0306, 0.2527, 0.4331], ["C", "2i", 0.0725, 0.9369, 0.349], ["C", "2i", 0.1479, 0.0879, 0.7143], ["C", "2i", 0.156, 0.1104, 0.4248], ["C", "2i", 0.1899, 0.7786, 0.6305], ["C", "2i", 0.21, 0.7935, 0.3468], ["C", "2i", 0.211, 0.6658, 0.1561], ["C", "2i", 0.2815, 0.9512, 0.7044], ["C", "2i", 0.2568, 0.3448, 0.1173], ["C", "2i", 0.2546, 0.6632, 0.2661], ["C", "2i", 0.3677, 0.2272, 0.0362], ["C", "2i", 0.4038, 0.535, 0.2931], ["H", "2i", 0.0655, 0.6635, 0.8123], ["H", "2i", 0.029, 0.1199, 0.1539], ["H", "2i", 0.105, 0.7931, 0.9454], ["H", "2i", 0.1055, 0.3859, 0.4908], ["H", "2i", 0.2487, 0.188, 0.9616], ["H", "2i", 0.2929, 0.6698, 0.6233], ["H", "2i", 0.2942, 0.791, 0.4231], ["H", "2i", 0.3235, 0.1339, 0.477], ["H", "2i", 0.3894, 0.1, 0.0588], ["H", "2i", 0.4524, 0.9785, 0.7549], ["H", "2i", 0.4589, 0.6929, 0.9708], ["O", "2i", 0.1731, 0.8006, 0.1272], ["O", "2i", 0.2426, 0.5139, 0.0858], ["O", "2i", 0.4223, 0.391, 0.2142], ["O", "2i", 0.4861, 0.4427, 0.6207], ["F", "2i", 0.2395, 0.255, 0.7851]], "relaxed_in": "r²SCAN+rVV10", "starting_structure": "a measured one from the Crystallography Open Database"}, "ground_state": {"method": "r²SCAN+rVV10", "program": "dft", "energy_above_hull_meV_per_atom": 239, "band_gap_eV": 2.86, "magnetic_order": "none"}, "notes_on_the_results": {"notes": ["With 2% less and more volume (steps of 0.02 in ln V), and the shape and atoms relaxed, the pressure changes by +0.27 and −0.22 GPa, which is a bulk modulus of 12.2 GPa. Each 1% of volume changes a by 0.29%, b by 0.29% and c by 0.43%, and the angles too.", "The r²SCAN+rVV10 gap changes by −19 meV when squeezed and by +19 meV when stretched, so dE/d ln V is 0.95 eV and dE/dP is −78.2 meV per GPa.", "The least direct gap changes by −23 meV when squeezed and by +22 meV when stretched, so its dE/d ln V is 1.12 eV and its dE/dP is −92.4 meV per GPa.", "A slope of under 1 eV in the volume is within the method's error, so even its sign is unsure.", "The remaining notes are on the crystal's structure and ground state.", "Its volume ends 8% smaller than in the measured structure from which it began. The calculation leaves out thermal and zero-point expansion."]}, "run_times": {"this_property": ["r²SCAN+rVV10 relaxation in a fixed cell, 11 runs (58 atoms, 96 k-points): from 59 s (1 step) to 3.5 min (11 steps) on 16 vCPUs (Intel Xeon), summing to 25 min.", "r²SCAN+rVV10 single point with band energies, 3 runs (58 atoms, 24 k-points): from 16 s to 26 s (both of those: bands at 62 k-points) on 16 vCPUs (Intel Xeon), summing to 62 s.", "Together these used 7.1 vCPU-hours."]}}